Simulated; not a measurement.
{"formula": "Sb2Se3", "space_group": "Pnma", "property": "point defect", "of": {"defect": "Sb on Se's site", "site": ["Se", "4c", 0.3721, 0.25, 0.5542]}, "method": {"name": "HSE06 supercell at one k-point, with the atoms relaxed from where r²SCAN+rVV10 left them after a search in PBEsol, and corrected for its size, with r²SCAN+rVV10's changes of energy in a larger supercell of 120 atoms", "program": "VASP 6.6.1, with our DFT code for the band gap and the permittivities, and pydefect 0.10.1 for the correction", "known_error": "This sort of defect wasn't checked systematically, but donors' levels deeper than 0.1 eV were 0.3 eV from measured ones on average, and anion vacancies' 0.5 eV; those tests had no larger supercell and no relaxation in the hybrid."}, "notes": ["Only the nearest neighbours are listed, so longer bonds may be left out. An element's sites are numbered in the order in which the structure lists them.", "The remaining notes are on the crystal's structure and ground state.", "Without spin–orbit coupling, a narrow gap in r²SCAN+rVV10 of a compound of Sb, Te, Hg or Tl can be too wide as well as too narrow."], "structure": {"cell": {"a": 12.011, "b": 3.989, "c": 11.603}, "sites": [["Sb", "4c", 0.0302, 0.25, 0.1709], ["Sb", "4c", 0.3552, 0.25, 0.9615], ["Se", "4c", 0.0531, 0.25, 0.6287], ["Se", "4c", 0.2104, 0.25, 0.306], ["Se", "4c", 0.3721, 0.25, 0.5542]], "relaxed_in": "r²SCAN+rVV10", "starting_structure": "a measured one from the Crystallography Open Database"}, "values": {"host_band_gap_eV": 1.45, "stable_charges": [1, -1], "transition_levels": [{"charges": "+1/-1", "above_valence_band_eV": 0.82, "below_conduction_band_eV": 0.62}]}, "ground_state": {"method": "r²SCAN+rVV10", "program": "our DFT code", "energy_above_hull_meV_per_atom": 0, "magnetic_order": "none"}, "notes_on_the_results": {"notes": ["Charges from +1 to −1 were calculated, in a supercell of 60 atoms whose images lie 11.6 Å apart. There, at one mean-value k-point, away from Γ, VASP relaxed 39 defect structures with PBEsol, and then, with r²SCAN+rVV10, the best at each charge that the defect held. A relaxation stops, often at its first step in the second functional, once it is predicted to gain under 4 meV more in the first or 8 meV in the second, and that gain is counted. One that runs out of steps may have up to 50 meV left. The size correction (after Kumagai and Oba) uses a static permittivity of 13 to 111 by axis. Each of three sites of Se had its own search through the charges. The numbers here are for the site Se3, on which the defect costs least in r²SCAN+rVV10, to within 0.05 eV, at a charge of +1.", "VASP then relaxed the perfect cell and three of the defect's structures in HSE06, on the same lattice but without dispersion forces. The perfect cell's atoms moved by up to 0.05 Å, which gained 0.25 eV, and the defect's structures were given the same moves beforehand. The valence-band top is the perfect cell's highest level, moved by r²SCAN's step from its k-point to the true top. The gap of 1.45 eV is HSE06's by our DFT code on r²SCAN's structure, plus the 0.04 eV by which relaxing widened it at the cell's k-point. These values leave out spin–orbit coupling, which narrows the ground state's gap by 0.08 eV.", "With r²SCAN+rVV10, VASP also relaxed the states that are stable or nearly so in a larger supercell, of 120 atoms whose images lie 16.7 Å apart, and corrected them likewise. That changed their energies by −0.07 eV at +1, −0.02 eV at 0 and +0.02 eV at −1. HSE06 wasn't run in that cell, and its energies at those charges are given the same changes.", "As the Fermi level rises through the gap, the defect's charge goes from +1 to −1. (+1/−1) lies 0.82 eV above the valence-band top and 0.62 eV below the conduction-band bottom. It takes more than one electron at once (negative U), and there the charge 0 lies 0.24 eV higher.", "Counting from the valence-band top, the study from r²SCAN+rVV10's energies, in HSE06's gap of 1.41 eV on r²SCAN's structure, has (+1/−1) at 0.73 eV.", "At a charge of −1, it has 5 Sb at 2.83 to 3.44 Å and 1 Se at 3.40 Å, where Se had 4 Sb at 2.65 to 3.58 Å and 1 Se at 3.50 Å. At a charge of +1, it has 1 Se at 2.61 Å and 2 Sb at 2.81 to 2.93 Å, where Se had 2 Sb at 2.66 Å, and lies 0.7 Å off the site, and one Sb atom has moved 0.7 Å off its site.", "The defect's own relaxation in HSE06 gained 0.06 eV at +1, 0.01 eV at 0 and 0.04 eV at −1.", "The following capture's numbers are only for information, and aren't settled, since one of its two states isn't counted as stable. At a charge of 0 the defect can capture an electron from the conduction-band bottom, which frees 0.87 eV. The atoms then move, by 5.0 amu^½ Å in mass-weighted distance, and give 0.42 eV to phonons, so the emission peaks at 0.45 eV. Of that relaxation, 0.11 eV is the correction for the cell's size, mostly for the ions' polarisation beyond it. The motion and its forces are only those within the cell. By the forces that set off that motion, the phonons' mean energy is 14 meV, and so the Huang–Rhys factor is 30. That makes the band 0.18 eV wide at half its height in the cold, and 0.35 eV at 300 K. The two states' parabolas cross 0.12 eV up, which is the classical barrier to capture without light. Any error in HSE06's gap passes into these energies. This capture is at the level (0/−1), 0.58 eV above the valence-band top and 0.87 eV below the conduction-band bottom. That isn't among the levels above, since the state at a charge of 0 misses being stable by 0.24 eV where it comes nearest. In that state, with one unpaired electron and 53% of the atoms' spin on one Sb, it has 4 Sb at 2.84 to 3.46 Å and 1 Se at 3.42 Å, where Se had 4 Sb at 2.65 to 3.58 Å and 1 Se at 3.50 Å.", "The levels on the other sites are only for information, and are from r²SCAN+rVV10's energies in the first supercell, counted from HSE06's valence-band top. On Se2 it costs 0.04 eV less in mid-gap, and has (+1/−1) at 0.56 eV. On Se1 it costs 0.02 eV more in mid-gap, and has (+1/−1) at 0.45 eV."]}, "run_times": {"this_property": ["Our DFT code, r²SCAN single point (20 atoms, 20 k-points): 16 s on 4 vCPUs (AMD EPYC).", "Our DFT code, r²SCAN single point (20 atoms, 84 k-points): 13 s on 16 vCPUs (AMD EPYC).", "Our DFT code, r²SCAN single point with band energies, 3 runs (20 atoms, 20 k-points): from 10 s (bands at 41 k-points) to 18 s (bands at 59 k-points) on 16 vCPUs (AMD EPYC), summing to 44 s.", "Our DFT code, r²SCAN single point with band energies (20 atoms, 32 k-points, bands at 4 k-points): 24 s on 4 vCPUs (AMD EPYC).", "Our DFT code, HSE06 single point with band energies (20 atoms, 32 k-points, bands at 4 k-points): 4.3 min on 32 vCPUs (AMD EPYC).", "Our DFT code, r²SCAN DFPT Γ-point phonons, permittivity and Born charges with their ground state (20 atoms, 40 k-points, 240-point k-mesh for the density and further k-points of its own for the field's response): 8.1 min on 16 vCPUs (AMD EPYC).", "Our DFT code, r²SCAN DFPT Γ-point phonons with their ground state (20 atoms, 162 k-points): 3.9 min on 16 vCPUs (AMD EPYC).", "pydefect, finite-size charge corrections, 42 runs: 2 to 4 s each on 4 vCPUs, summing to 2.0 min.", "Its runs, timed or not, include those on the perfect crystal, and the semilocal search for the defect's structures."]}}